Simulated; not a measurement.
{"formula": "RaMn2O3", "space_group": "Immm", "property": "relaxed structure and formation energy", "method": {"name": "r²SCAN+U (U = 1.7 eV on Mn)", "program": "dft", "known_error": "On oxides and halides with a U in our tests, it missed measured formation enthalpies by 0.03 eV per atom and volumes by 1% on average."}, "notes": ["DFT took every step of the relaxation. No distortion of lower symmetry was looked for, except any that an order of spins or orbitals brings, so the crystal may be unstable against one.", "The values with spin–orbit coupling rest on a further run, with no atom moved and the spins started along c. All the others leave it out.", "The hull is built from a list of measured and predicted phases of these elements, in the same method. Most of those were relaxed by a learned potential and then loosely by DFT, which in a few left the potential's cell as it was.", "The energies of the metals with a U, and of O₂, F₂ and Cl₂, each have a shift that is fitted to measured formation enthalpies.", "A label such as O1 counts that element's sites, in the structure's order.", "The formation energy is relative to bcc Ra, Mn's fitted energy and O₂'s fitted energy.", "Our list of phases has no other structure of this formula, so none was compared.", "Nearly all the compounds of Ra from which the hull is built are copies of like elements' compounds, so a missing competing phase is likelier than usual.", "Radium has no stable isotope, so this crystal is radioactive.", "Its gap is called direct or indirect in the zone of the magnetic cell, which is twice as large as the crystal's primitive cell and folds its bands.", "In our tests on oxides of divalent Mn or Ni, the gap in r²SCAN with a U was mostly too narrow, by up to 1.8 eV.", "r²SCAN+U can choose the wrong magnetic order, or give one to a crystal that really has none."], "caution": "Some of these results are doubtful; see the notes after them.", "structure": {"cell": {"a": 4.393, "b": 3.683, "c": 10.979}, "sites": [["Ra", "2a", 0, 0, 0], ["Mn", "4i", 0, 0, 0.3111], ["O", "2c", 0.5, 0.5, 0], ["O", "4j", 0.5, 0, 0.2876]], "relaxed_in": "r²SCAN+U (U = 1.7 eV on Mn)", "before_relaxation": {"source": "a guess, made by putting other elements into another crystal's structure, with its cell estimated from like compounds, by learned potentials and a fit to DFT's volumes", "space_group": "Immm", "cell": {"a": 4.124, "b": 4.131, "c": 10.623}, "sites": [["Ra", "2a", 0, 0, 0], ["Mn", "4i", 0, 0, 0.3122], ["O", "2c", 0.5, 0.5, 0], ["O", "4j", 0.5, 0, 0.2954]]}}, "values": {"formation_energy_eV_per_atom": -2.237, "energy_above_hull_meV_per_atom": 0, "band_gap_eV": 1.76, "gap_is_direct": false, "least_direct_gap_eV": 2.03, "density_g_per_cm3": 7.18, "volume_Å3_per_atom": 14.8, "magnetic_order": "antiferromagnetic", "kind_of_order_is_decided_in_this_method": true, "net_moment_μB_per_formula_unit": 0.0, "formation_energy_with_spin_orbit_eV_per_atom": -2.238, "band_gap_with_spin_orbit_eV": 1.77, "dimensions_of_bonding": 3, "is_polar": false, "nearest_neighbours_Å": {"Mn–O": 2.07, "Ra–O": 2.87}, "neighbours": {"Ra": "8 O (4 at 2.87 and 4 at 2.97 Å) [RaO₈ cube]", "Mn": "5 O (1 at 2.07, 2 at 2.14 and 2 at 2.21 Å) [MnO₅ trigonal bipyramid]", "O1": "2 Mn at 2.07 Å (180° apart) and 4 Ra at 2.87 Å", "O2": "4 Mn (2 at 2.14 and 2 at 2.21 Å) and 2 Ra at 2.97 Å"}, "shortest_distances_of_other_pairs_Å": {"Mn–Mn": 3.16, "Ra–Mn": 3.42, "Ra–Ra": 3.68}, "lowest_mixture_of_other_formulas": [{"formula": "RaMnO2", "space_group": "P3_121", "share_of_atoms": 0.667, "formation_energy_eV_per_atom": -2.365, "structure_is_by_analogy": true}, {"formula": "MnO", "space_group": "Fm-3m", "share_of_atoms": 0.333, "formation_energy_eV_per_atom": -1.97, "structure_is_from": "the Materials Project"}], "energy_above_that_mixture_meV_per_atom": -4}, "notes_on_the_results": {"notes": ["Through its 8 O, Ra shares faces with 2 Ra, edges with 2 Ra and 10 Mn, and corners with 4 Ra and 4 Mn. Through its 5 O, Mn shares edges with 5 Ra and 4 Mn, and corners with 2 Ra and 5 Mn (Mn–O–Mn 119 to 180°).", "In its magnetic order, a distortion strains the crystal by up to 0.3%, which is averaged out in the structure that is given.", "Occupations of the d shells' natural orbitals, out of 1 for each spin, with U = 1.7 eV on Mn: Mn, majority 1.00 × 2, 0.99, 0.98 × 2 and minority 0.11, 0.08, 0.07, 0.05, 0.03."]}, "run_times": {"relaxation_and_ground_state": ["r²SCAN+U single point, 23 runs (spin-polarised): from 9 s (6 atoms, 120 k-points) to 49 s (6 atoms, 512 k-points) on 4 vCPUs, summing to 8.3 min.", "r²SCAN+U single point (12 atoms, 200 k-points, spin-polarised): 9 s on 16 vCPUs (AMD EPYC).", "r²SCAN+U search for the lowest filling of the orbitals (6 atoms, 32 k-points, spin-polarised, light settings): 8 s on 4 vCPUs (AMD EPYC).", "r²SCAN+U relaxation, 2 runs (spin-polarised): 22 s (12 atoms, 48 k-points, 7 steps) and 71 s (6 atoms, 400 k-points, 11 steps) on 16 vCPUs (AMD EPYC).", "r²SCAN+U relaxation (6 atoms, 200 k-points, spin-polarised, 2 steps): 38 s on 4 vCPUs (Intel Xeon).", "r²SCAN+U single point with band energies, 3 runs (12 atoms, 200 k-points, spin-polarised): from 12 s (bands at 20 k-points) to 30 s (bands at 95 k-points) on 16 vCPUs, summing to 57 s.", "r²SCAN+U single point with band energies (12 atoms, 36 k-points, bands at 12 k-points, spin-polarised): 27 s on 4 vCPUs (Intel Xeon).", "r²SCAN+U+SOC single point with band energies (12 atoms, 36 k-points, bands at 12 k-points): 27 s on 16 vCPUs (AMD EPYC).", "Together these used 88 vCPU-minutes."]}}